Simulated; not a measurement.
{"formula": "Sr2Zn2Sb2O", "space_group": "P6_3/mmc", "property": "spin–orbit splittings at the band edges", "method": {"name": "r²SCAN with spin–orbit coupling", "program": "dft", "known_error": "In our tests on 11 semiconductors with no atom heavier than tellurium, r²SCAN's split-off energies were typically 5% under the measured ones (in Carrier and Wei, arXiv:cond-mat/0403409), while its gaps are usually too narrow, and its spin splittings have had only one test against measurement (Sakano et al., arXiv:1205.3005)."}, "notes": ["The bands, and so the gap, were made self-consistent with spin–orbit coupling, with no atom moved.", "The crystal has an inversion, which with time reversal keeps every level twofold, so no band's spins are split.", "The remaining notes are on the crystal's structure and ground state.", "The gap of an oxide of Zn, Cd, In or tetravalent Sn in r²SCAN is often half the real one.", "With spin–orbit coupling a gap in r²SCAN is usually too narrow, so it needn't be nearer the real one than the gap without."], "structure": {"cell": {"a": 4.458, "c": 19.675}, "sites": [["Sr", "2a", 0, 0, 0], ["Sr", "2b", 0, 0, 0.25], ["Zn", "4f", "1/3", "2/3", 0.1478], ["Sb", "4f", "1/3", "2/3", 0.6098], ["O", "2c", "1/3", "2/3", 0.25]], "relaxed_in": "r²SCAN", "starting_structure": "a guess, made by putting other elements into another crystal's structure, and relaxing or resizing it with learned potentials"}, "values": {"r²SCAN_gap_without_the_coupling_eV": 0.92, "r²SCAN_gap_with_the_coupling_eV": 0.72, "valence_top_at": "Γ", "conduction_bottom_at": "M", "valence_spin_splitting_meV": 0, "valence_spin_splitting_coefficient_α_eV_Å": 0, "conduction_spin_splitting_meV": 0, "conduction_spin_splitting_coefficient_α_eV_Å": 0}, "ground_state": {"method": "r²SCAN", "program": "dft", "energy_above_hull_meV_per_atom": 0, "magnetic_order": "none"}, "notes_on_the_results": {"notes": ["Without the coupling, neither edge is a threefold level that lies clear of the other bands, so no split-off energy is given."]}, "run_times": {"this_property": ["r²SCAN+SOC single point with band energies (14 atoms, 72 k-points, with a search for the band edges over many further k-points): 20 s on 16 vCPUs (AMD EPYC)."]}}